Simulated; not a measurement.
{"property": "capture of carriers at a defect's level", "host": "α-quartz SiO₂", "formula": "SiO2", "space_group": "P3_221", "defect": "Mg on a site of Si next to Mg on a site of Si", "symbol": "Mg_Si–Mg_Si", "level": "(-2/-3)", "series": ["Capture at the levels of Mg_Si–Mg_Si in α-quartz SiO₂", "Capture at the (-2/-3) level of Mg_Si in α-quartz SiO₂, alone and with a neighbouring defect"], "method": "Every value is calculated by DFT, and not measured, in our plane-wave PAW DFT code. Each is under its method's name: the screened hybrid HSE06; DD-r²SCAN, which is r²SCAN with a share of 1/ε∞ = 0.417 of unscreened exact exchange; the middle-range hybrid HISS; or plain r²SCAN, whose gap is too narrow. The cell has 144 sites, on r²SCAN's lattice, with one mean-value k-point and smooth cutoffs centred on 510 eV (HSE06 and HISS) and 540 eV (DD-r²SCAN and r²SCAN). Each charge's start came from a search of many sites, shapes and spins in r²SCAN and HSE06, on an earlier build. HSE06 relaxed those starts. To find two states that a downhill path joins, one charge's structure is then given the other charge and relaxed. Each method relaxed both states at those spins, and followed each along the line through the minima, with closed shells kept unpolarised. Lower electronic states were searched for at both minima's structures, and not at the other points. The points take a looser SCF tolerance than the default, which moved a test's energy by under 0.2 meV. Where the carrier leaves its orbital on the defect, the difference of the two curves is extended as a straight line. Levels have Kumagai and Oba's correction (Phys. Rev. B 89, 195205), and count from that method's own band edges. The ions beyond the cell are added, as a second vibration that a point charge displaces, to the relaxation energies, Huang–Rhys factors, light, barriers and cross-sections. Cross-sections follow Alkauskas, Yan and Van de Walle (Phys. Rev. B 90, 075202), on each method's anharmonic curves. All take HSE06's electron–phonon coupling with the bands within 26 meV of the edge, uncorrected for the cell's charge, and a point charge's Sommerfeld factor at HSE06's harmonic mean mass. That analysis is by our own code. There is no spin–orbit coupling, dispersion term, vibrational entropy or narrowing of the gap by vibrations.", "lab_check": {"result": "This kind missed most of the marks that were set before it was compared with measurements. Only its levels passed. The figures are HSE06's, mostly for Si, Ge and GaN, and no gate oxide or silicon nitride was checked.", "levels": "Passed in HSE06 and DD-r²SCAN, and missed in the other two. 55 of 57 were found, and missed by 0.13 eV on average (10% of the gap), and by up to 0.67. DD-r²SCAN's missed by 0.13, HISS's by 0.18 and r²SCAN's by 0.28. Differences within a host missed by 0.14 eV, which is 90% of their mean size, though those over 0.2 eV had the right sign in 93% of pairs. The only three in oxides (Ga₂O₃ and ZnO) were all about 0.4 eV too shallow (34 to 71% of their depth). HSE06's gaps of GaN and AlN are 8% too narrow, and the other hybrids' 5 to 16% too wide. Oxides' gaps may be further off.", "relaxation_energies": "Missed. 20 were too large by 0.17 eV on average (53% of the measured mean), as an offset and not a factor, and the other hybrids' were larger still. In GaN about 0.07 eV of that comes from how the measured ones are defined. Changes within a host were good to 28%, and those over 0.1 eV had the right sign in 96% of pairs. Ten phonon energies were 37% too low, largely as they leave out the ions beyond the cell.", "light": "Missed. All 16 energies were too low, by 0.45 eV on average (17%; DD-r²SCAN's missed by 12% and HISS's by 11%) and by up to 1.3 in ZnO, though changes over 0.2 eV within a host all had the right sign. Ten widths in GaN were within 11% on average, but their order was unreliable.", "cross_sections": "Missed badly. 30 of 44 got a value. The 16 that release under three times their relaxation energy were off by a median factor of 10, and by up to 10⁵. The other 14 were off by a median factor of about 6,000, and by up to 10¹⁰ or more, nearly all too low, as were all 7 at attractive centres.", "barriers": "Missed. The cross-sections' own had a value for only 11, which missed by 0.02 eV on average, or as much as their size. Of the 16 classical barriers on the curves, 8 were under 0.1 eV, and the rest were 0.12 to 2.3 eV. So a high barrier or a small cross-section here doesn't show that the real capture is slow."}, "known_error": "A random sample, of 69 levels of 25 defects, was repeated in HSE06 in a cell about twice as large, at one k-point. In gaps over 2 eV the levels moved by 0.3% of the gap on average, the relaxation energies by 1.5% of their mean and the barriers by 5% of theirs. In narrower gaps those were 1.3%, 7% and 27%, the last mostly in a few cases. Cross-sections typically moved under twofold, but at worst by over 10⁵ (in Ge). By the later, fuller set of those repeats, about one in nine distances between the minima, and one in seven Huang–Rhys factors, moved by 10% or more. Searching 26 crossings in all coordinates changed their barriers by about 20% of their mean, and lowered 5 by over 0.1 eV. In a small cell, VASP's HSE06 repeated 172 sums of the two relaxation energies to 0.3% of their mean in the wider gaps, and to 0.5% in the narrower. In one more it ended in another electronic state, and was 55% higher. A barrier that rests on an extended curve is rough. Searching 61 defects again, with three times the random moves, found a lower state at 7 of their 183 stable charges (4%).", "definitions": "Q is the mass-weighted distance along the straight line from the higher charge's minimum (x = 0) to the lower's (x = 1). A charge's relaxation energy is its energy at the other's structure above its own minimum. Its phonon energy is from the cell's curvature along Q about that minimum, and its Huang–Rhys factor counts the phonons in its relaxation. A barrier on the curves is the least classical energy at which the two states meet, with the carrier at its band's edge. Tunnelling or a crossing off the line can make a real activation energy far lower, and a repulsive centre's field adds to it. Marcus's is (released − λ)²/4λ, for the mean relaxation energy λ, where the two are within twofold. A capture is inverted if it releases more than the final charge's relaxation energy. Light's energies are vertical ones, between the level and that band's edge. They're given where they lie in the gap and both charges keep the carrier on the defect, and don't show that it glows. A width is at half height, for a Gaussian. It takes one vibration along the line for all those in the cell, and so is narrower than they would give wherever soft and stiff ones both take part. A cross-section is for direct capture by many phonons alone, into one final structure, and is the coefficient over √(3kT/m), with the density-of-states mass. It leaves out capture through excited or hydrogen-like states, other vibrations, Auger capture and light, so a real one can be far larger. The carrier is taken to be in its band, though many oxides trap holes by themselves. A host's atom between the sites, with an empty site beside it, has sometimes just swung aside by about 1 Å, with its bonds whole. A small v is a vacancy.", "notes_with_values_in_HSE06_unless_they_name_another_method": ["Some of these results are doubtful; see the notes after them."], "band_gap_eV": {"HSE06": 7.82, "DD-r²SCAN": 10.58, "HISS": 8.97, "r²SCAN": 6.61}, "level_above_valence_band_eV": {"HSE06": 4.77, "DD-r²SCAN": 6.07, "HISS": 5.36, "r²SCAN": 3.75}, "distance_between_the_minima_u½Å": {"HSE06": 11.91, "DD-r²SCAN": 9.21, "HISS": 12.06, "r²SCAN": 11.55}, "longest_move_of_an_atom_Å": {"HSE06": 1.43, "DD-r²SCAN": 1.33, "HISS": 1.42, "r²SCAN": 1.4}, "part_of_each_relaxation_energy_from_ions_beyond_the_cell_eV": 0.33, "states": [{"charge": -2, "net_spin_μB": 0, "structure_in_HSE06": "One Mg lies 0.41 Å from a 4-fold site of Si, with 4 O at 1.84 to 2.03 Å. One Mg lies between the sites, with 5 O at 1.85 to 2.35 Å. A 4-fold site of Si is empty, 3.10 Å from the Mg and 1.06 Å from the Mg. Those two atoms are 2.73 Å apart. Of the host's other atoms, these have drawn together: O–O from 2.62 to 1.46 Å.", "relaxation_energy_eV": {"HSE06": 3.17, "DD-r²SCAN": 4.01, "HISS": 3.89, "r²SCAN": 2.21}, "phonon_energy_meV": {"HSE06": 43, "DD-r²SCAN": 54, "HISS": 46, "r²SCAN": 41}, "Huang_Rhys_factor": {"HSE06": 68.0, "DD-r²SCAN": 71.0, "HISS": 79.0, "r²SCAN": 48.0}}, {"charge": -3, "net_spin_μB": 1, "structure_in_HSE06": "One Mg lies on a 4-fold site of Si, with 4 O at 1.88 to 1.95 Å. One Mg lies on a 4-fold site of Si, with 4 O at 1.87 to 1.96 Å. Those two atoms are 3.26 Å apart.", "relaxation_is_a_rough_one_from_an_extended_curve_in": "HSE06, HISS and r²SCAN", "relaxation_energy_eV": {"HSE06": 5.88, "DD-r²SCAN": 6.15, "HISS": 6.59, "r²SCAN": 5.25}, "phonon_energy_meV": {"HSE06": 26, "DD-r²SCAN": 27, "HISS": 27, "r²SCAN": 25}, "Huang_Rhys_factor": {"HSE06": 210.0, "DD-r²SCAN": 220.0, "HISS": 240.0, "r²SCAN": 200.0}}], "electron_capture": {"reaction": "Mg_Si–Mg_Si(-2) + e⁻ → Mg_Si–Mg_Si(-3)", "centre": "repulsive", "energy_released_eV": {"HSE06": 3.05, "DD-r²SCAN": 4.51, "HISS": 3.62, "r²SCAN": 2.86}, "Marcus's_barrier_eV": {"HSE06": 0.12, "DD-r²SCAN": 0.02, "HISS": 0.13}, "absorbed_light_that_frees_the_carrier_eV": {"HSE06": 6.22, "DD-r²SCAN": 8.52, "HISS": 7.51, "r²SCAN": 5.07}, "no_cross_section": "No usable electron–phonon coupling was obtained."}, "hole_capture": {"reaction": "Mg_Si–Mg_Si(-3) + h⁺ → Mg_Si–Mg_Si(-2)", "centre": "attractive", "energy_released_eV": {"HSE06": 4.77, "DD-r²SCAN": 6.07, "HISS": 5.36, "r²SCAN": 3.75}, "barrier_on_the_curves_eV": {"HSE06": "not found, as the level stops moving", "DD-r²SCAN": "not found, as the level stops moving", "HISS": "not found, as the level stops moving", "r²SCAN": "not found, as the level stops moving"}, "Marcus's_barrier_eV": {"HSE06": 0.0, "DD-r²SCAN": 0.05, "HISS": 0.0}, "emitted_light_eV": {"HSE06": 1.6, "DD-r²SCAN": 2.06, "HISS": 1.46, "r²SCAN": 1.54}, "no_cross_section": "No usable electron–phonon coupling was obtained."}, "agreement_between_methods": {"the_level_lies": {"in the gap's upper half": "HSE06, DD-r²SCAN, HISS and r²SCAN"}, "the_electron's_capture_is": {"not inverted": "HSE06, DD-r²SCAN, HISS and r²SCAN"}, "the_hole's_capture_is": {"inverted": "HSE06, DD-r²SCAN, HISS and r²SCAN"}, "range_of_λ_among_the_hybrids_as_percent_of_its_mean": 15}, "atoms_in_HSE06": {"orbital_that_takes_the_carrier": "By Löwdin's projections at x = 0.5 and one k-point, which can make like atoms differ, it has 57% on O2 (mostly p) and 30% on O1 (mostly p), and 0% on the half of the atoms that is furthest from the defect.", "bonds_and_near_distances_that_change_most_Å_from_-2_to_-3": ["O1–O2 1.455 → 2.906", "O7–Mg2 2.227 → 3.664", "O1–Mg2 2.347 → 1.874", "O7–Mg1 1.971 → 1.881", "Si1–O1 1.641 → 1.552", "O2–Mg1 2.033 → 1.952"], "columns": "atom | place at x = 0, in Å from the defect's middle | move to x = 1, in Å | moments at x = 0 and 1, in μB | Bader charges likewise", "nearest_atoms": ["Mg1 | -1.16 0.26 -1.50 | -0.18 -0.04 0.25 | 0.00 0.02 | 1.74 1.75", "Mg2 | 0.08 -0.05 0.91 | 1.19 -0.28 -0.27 | 0.00 0.02 | 1.76 1.74", "O1 | 1.81 -0.34 -0.65 | 1.22 -0.23 0.70 | 0.00 0.01 | -0.94 -1.66", "O2 | 0.73 0.62 -0.84 | -0.18 -0.02 -0.09 | 0.00 0.91 | -0.77 -0.88", "O3 | -1.37 -1.11 -2.71 | 0.00 0.09 0.04 | 0.00 0.01 | -1.66 -1.65", "O4 | 0.94 1.04 2.13 | 0.14 -0.10 -0.10 | 0.00 0.01 | -1.66 -1.65", "O5 | -1.82 1.97 -1.85 | -0.14 -0.06 0.06 | 0.00 0.00 | -1.66 -1.66", "O6 | 0.39 -1.88 1.19 | -0.03 -0.02 -0.12 | 0.00 0.00 | -1.65 -1.66", "O7 | -2.03 -0.19 0.21 | -0.34 -0.26 -0.03 | 0.00 0.00 | -1.68 -1.66", "Si1 | 3.27 0.08 -1.27 | 0.45 -0.03 0.07 | 0.00 0.00 | 3.33 3.32", "O8 | 4.46 0.26 -0.20 | 0.82 0.08 -0.57 | 0.00 0.00 | -1.68 -1.68"]}, "curves_in_HSE06": {"columns": "x | Q in u½Å | the cell's energy in eV above its own minimum, of Mg_Si–Mg_Si(-2) | of Mg_Si–Mg_Si(-3). Brackets mark a point that the curve leaves out, as one charge's electrons are changing their state there or before it, and a dash one that wasn't obtained.", "points": ["-0.24 | -2.89 | 2.630 | (7.530)", "-0.19 | -2.22 | 1.429 | (6.339)", "-0.13 | -1.54 | 0.628 | (5.546)", "-0.08 | -0.95 | 0.217 | (5.142)", "0.00 | 0.00 | 0.000 | (4.911)", "0.10 | 1.19 | 0.247 | 4.072", "0.20 | 2.38 | 0.809 | 2.990", "0.30 | 3.57 | 1.480 | 2.283", "0.40 | 4.76 | 2.119 | 1.810", "0.50 | 5.96 | 2.623 | 1.444", "0.60 | 7.15 | 2.901 | 1.098", "0.70 | 8.34 | 2.966 | 0.738", "0.80 | 9.53 | 2.919 | 0.383", "0.90 | 10.72 | 2.856 | 0.108", "1.00 | 11.91 | (2.838) | 0.000", "1.12 | 13.31 | (3.022) | 0.180", "1.21 | 14.42 | (3.417) | 0.620", "1.31 | 15.60 | (4.137) | 1.416", "1.41 | 16.80 | (5.241) | 2.615"]}, "host_crystal": {"primitive_cell_Å": ["4.9192 0.0000 0.0000", "-2.4596 4.2602 0.0000", "0.0000 0.0000 5.4160"], "supercell_matrix": [[-2, 1, 0], [-2, -3, 0], [2, 1, 2]], "nearest_image_Å": 13, "means_over_directions_in_r²SCAN": {"optical_permittivity": 2.4, "static_permittivity": 4.5, "mean_longitudinal_optical_phonon_meV": 124}, "masses_of_one_band_and_valley_in_HSE06": {"electron": {"density_of_states": 0.49, "harmonic_mean": 0.49}, "hole": {"density_of_states": 4.2, "harmonic_mean": 3.0}}}, "notes_on_the_results": {"notes_with_values_in_HSE06_unless_they_name_another_method": ["In Mg_Si–Mg_Si(-2), Mg has left its site.", "At the other charge's structure Mg_Si–Mg_Si(-2) has a lower electronic state than the one whose values are given: by 1.13 eV in HSE06 (net spin 2 μB), 1.73 eV in DD-r²SCAN (net spin 2 μB), 1.40 eV in HISS (net spin 2 μB) and 0.93 eV in r²SCAN (net spin 2 μB).", "In the search for starts this pair at -3 lay above its separated parts at every Fermi level, so there it isn't bound, and would last only while they can't move.", "In HSE06, DD-r²SCAN, HISS and r²SCAN the charge correction of Mg_Si–Mg_Si(-3) is large or fits poorly, so the level is less sure.", "In HSE06, DD-r²SCAN, HISS and r²SCAN the level stops moving along the line before it reaches the valence band. An excited state, which an extended curve may follow, or other motions could still take it there, so this doesn't show that holes are captured slowly.", "In HSE06 and HISS the carrier changes its orbital on the defect between the minima. The curves keep to one orbital, so barriers beyond that change are less sure.", "In HSE06 and r²SCAN a curve has a hump between the minima, so the straight line is a poor path, and its barriers, phonon energies and cross-sections may be far off.", "In DD-r²SCAN an atom ended over 0.25 Å from its start, so the values are for another structure than HSE06's.", "In DD-r²SCAN and HISS an atom moves by over 0.6 Å, so one straight vibration describes the change only roughly.", "A level that involves a strongly relaxed state can depend on the cell. "]}, "run_times": ["HSE06 relaxation and search for lower electronic states in our DFT code, 3 runs (144 atoms): 20 to 36 s each on one H100.", "HSE06 in our DFT code: both charges' relaxations, the points of both curves, and the searches for lower electronic states (144 atoms): 215 s on one H100.", "HSE06 relaxation of the perfect supercell, and band edges in the primitive cell, in our DFT code (144 atoms): 15 s on one H200.", "DD-r²SCAN in our DFT code: both charges' relaxations, the points of both curves, and the searches for lower electronic states (144 atoms): 373 s on one H100.", "DD-r²SCAN relaxation of the perfect supercell, and band edges in the primitive cell, in our DFT code (144 atoms): 14 s on one H200.", "HISS in our DFT code: both charges' relaxations, the points of both curves, and the searches for lower electronic states (144 atoms): 309 s on one H100.", "HISS relaxation of the perfect supercell, and band edges in the primitive cell, in our DFT code (144 atoms): 24 s on one H200.", "r²SCAN in our DFT code: both charges' relaxations, the points of both curves, and the searches for lower electronic states (144 atoms): 806 s on 32 vCPUs (AMD EPYC 9755).", "r²SCAN relaxation of the perfect supercell, and band edges in the primitive cell, in our DFT code (144 atoms): 10 s on 32 vCPUs (AMD EPYC)."]}